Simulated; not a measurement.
{"formula": "Fe3RhPd2", "space_group": "Cmmm", "property": "magnetic moments under pressure", "method": {"name": "r²SCAN, from cells of slightly less and more volume with the shape and atoms relaxed, at 0 K", "program": "dft", "known_error": "In our tests of r²SCAN on three strongly magnetic metals, the net moment's fall with pressure was within 12% of the measured one in two of them, but three times too small in YFe₂, and in 29 crystals whose d ln m/d ln V was 1 or more, another meta-GGA found no magnetic order in half, and typically differed by a factor of two in the rest."}, "notes": ["The remaining notes are on the crystal's structure and ground state.", "r²SCAN puts the magnetic metals Cr, Fe and Co too low in energy beside many of their compounds, so one that has been made can seem unstable, most of all where that element is among its competing phases.", "r²SCAN can give a metal moments that are too large, or that the real one lacks, and can choose the wrong order."], "caution": "The crystal's structure or ground state is in some doubt; see the notes after the results.", "values": {"log_moment_slope_with_log_volume": 0.35, "hydrostatic_bulk_modulus_GPa": 186}, "structure": {"cell": {"a": 3.926, "b": 11.714, "c": 3.556}, "sites": [["Fe", "2a", 0, 0, 0], ["Fe", "4i", 0, 0.3374, 0], ["Rh", "2c", 0.5, 0, 0.5], ["Pd", "4j", 0, 0.1685, 0.5]], "relaxed_in": "r²SCAN", "starting_structure": "a calculated one from the Alexandria database"}, "ground_state": {"method": "r²SCAN", "program": "dft", "energy_above_hull_meV_per_atom": 59, "magnetic_order": "ferromagnetic"}, "notes_on_the_results": {"notes": ["With 2% less and more volume (steps of 0.02 in ln V), and the shape and atoms relaxed, in the same magnetic order, the pressure changes by +3.90 and −3.53 GPa, which is a bulk modulus of 186 GPa. Each 1% of volume changes a by 0.40%, b by 0.37% and c by 0.23%.", "The integral of the spin density's size, which is 2.05 μB per atom, changes by −0.71% when squeezed and by +0.68% when stretched, so d ln m/d ln V is 0.35. The net moment changes by −0.070 and +0.067 μB per formula unit.", "The remaining notes are on the crystal's structure and ground state.", "The ground state leaves out spin–orbit coupling, which is strong on Rh, and can change or remove the moments, and with them the order and any gap."]}, "run_times": {"this_property": ["r²SCAN relaxation in a fixed cell, 8 runs (6 atoms, 1,080 k-points, spin-polarised): from 10 s (2 steps) to 22 s (4 steps) on 16 vCPUs (AMD EPYC), summing to 2.3 min."]}}